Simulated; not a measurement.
{"formula": "Ba2NpO2(PO4)2", "space_group": "C2/m", "property": "refractive index and optical absorption", "method": {"name": "r²SCAN by independent particles, moved to HSE06's gap, without excitons, local fields, phonons or spin–orbit coupling", "program": "dft", "known_error": "We have no test on magnets, and in our tests on 54 other crystals with direct gaps over 1.2 eV, it missed the refractive index measured below the gap by 3% on average."}, "notes": ["Spin–orbit coupling, which is left out, splits a partly filled f shell, and may change the gap and this spectrum markedly.", "The onsets share the error of HSE06's gap. We have no test on such magnets, and in our tests on four magnetic dioxides of actinides HSE06 missed the measured gap by 0.3 eV on average.", "Coordinates of k are in the reciprocal axes of the conventional cell.", "The remaining notes are on the crystal's structure and ground state.", "A partly filled 5f shell has several states in r²SCAN, and a calculation can end in one that is up to 0.1 eV per atom above the lowest, with another gap and another ranking of the magnetic orders.", "The ground state's moments on neptunium are the spins alone, without the orbital moments that spin–orbit coupling brings. The real moments on neptunium, and their order, may be quite different, or they may vanish.", "r²SCAN puts the filled 5f levels of neptunium too high and the empty ones too low, so the real gap may be much wider than r²SCAN's, as it was by 1.5 to 2 eV in our tests of three dioxides.", "With spin–orbit coupling a gap in r²SCAN is usually too narrow, so it needn't be nearer the real one than the gap without.", "r²SCAN can choose the wrong magnetic order, or give one to a crystal that really has none."], "caution": "Some of these results are doubtful; see the notes after them.", "values": {"refractive_index_at_long_wavelengths": 1.71, "electronic_permittivity": 2.94, "refractive_index_at_589_nm": 1.74, "refractive_index_at_589_nm_by_polarisation": {"along b": 1.71, "perpendicular to the bc plane": 1.72, "along c": 1.78}, "birefringence_at_long_wavelengths": 0.078, "birefringence_at_589_nm": 0.072, "abbe_number": 44, "onset_of_direct_absorption_at_1_per_μm_eV": 4.51, "onset_above_band_gap_eV": 0.81, "onset_of_direct_absorption_at_10_per_μm_eV": 4.77, "direct_absorption_at_589_nm_per_μm": 0, "efficiency_of_an_ideal_solar_cell_0.5_μm_thick_by_direct_absorption_percent": 0.0}, "structure": {"cell": {"a": 12.574, "b": 5.456, "c": 7.008, "beta": 103.03}, "sites": [["Ba", "4i", 0.3375, 0, 0.2928], ["Np", "2a", 0, 0, 0], ["P", "4i", 0.3526, 0, 0.7755], ["O", "4i", 0.0297, 0, 0.7651], ["O", "4i", 0.2433, 0, 0.6291], ["O", "4i", 0.4483, 0, 0.6772], ["O", "8j", 0.1409, 0.2734, 0.0843]], "relaxed_in": "r²SCAN", "starting_structure": "a guess, made by putting other elements into another crystal's structure, and relaxing or resizing it with learned potentials"}, "ground_state": {"method": "r²SCAN", "program": "dft", "energy_above_hull_meV_per_atom": 0, "magnetic_order": "ferromagnetic", "kind_of_order_is_decided_in_this_method": false}, "notes_on_the_results": {"notes": ["Every transition is moved up by 2.25 eV, which makes the least direct gap 3.72 eV, as in HSE06. That is also its band gap, to within 0.02 eV.", "The transition across r²SCAN's least direct gap, at the zone-boundary point k = (1, 0, −0.5), is forbidden or nearly so: its Kane energy 2|p|²/m is under 0.01 eV. No transition at that point up to 3.0 eV higher has a mean Kane energy of 1 eV.", "Direct absorption that is under 1 per μm, but can still matter in a thick piece, begins at the least direct gap of 3.72 eV.", "Some polarisation reaches 1 per μm at 4.50 eV, and at 4.90 eV all of them do, a spread of 0.40 eV. The first polarisation lies at 46° from c and the last at 27° from c, 74° apart.", "Up to 11 eV, the mean ε₂, smoothed by 0.1 eV, has 5 peaks, of which the lowest in energy and the most prominent are 1.0 at 4.9 eV, 0.86 at 6.6 eV, 1.2 at 8.4 eV and 2.2 at 10.2 eV.", "The shift exceeds the gap that it corrects, so the strength of the absorption near the edge is uncertain. Where that absorption is strong, the index is uncertain too, even at long wavelengths. In a magnet one shift for all transitions is crude, and those within an ion's own shell, which colour many such crystals, are missing. With Np, spin–orbit coupling could lower the edge by anything from almost nothing to about 1.2 eV, and no value from this spectrum is corrected for that. If p, d or f levels of Np form a band edge, spin–orbit coupling mixes them, which can brighten a weak or forbidden transition, though not one that parity forbids, and can shrink the spread between polarisations. r²SCAN misplaces the f levels of Np, so the transitions from or to them are unreliable.", "The remaining notes are on the crystal's structure and ground state.", "The magnetic order is undecided, since the lowest states are too close to rank with confidence.", "The gap depends on the order: in r²SCAN and on the same k-points, another state, with opposed spins and no net moment, has a gap that is 0.06 eV wider."]}, "run_times": {"this_property": ["HSE06 single point with band energies, 2 runs (15 atoms, 36 k-points, bands at 5 k-points, spin-polarised): 2.1 to 3.8 min each on 16 vCPUs.", "PBEsol+U single point, 2 runs (15 atoms, 15 k-points, spin-polarised): 11 to 14 s each on 4 vCPUs (Intel Xeon).", "PBEsol+U search for the lowest filling of the orbitals (15 atoms, 15 k-points, spin-polarised, light settings): 37 s on 4 vCPUs (Intel Xeon).", "r²SCAN single point with independent-particle optics, 2 runs (15 atoms, 240 k-points, spin-polarised): 36 s (1 k-point for the optics, 43 empty bands) and 20 min (71 empty bands, k·p interpolation between the k-points) on 16 vCPUs.", "Together these used 7.2 vCPU-hours."]}}